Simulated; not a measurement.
{"formula": "EuMoO4F", "space_group": "P2_1/c", "property": "Mössbauer parameters", "of": {"nucleus": "151Eu"}, "method": {"name": "r²SCAN", "program": "dft", "known_error": "In our tests its isomer shifts missed 26 measured ones by 1.3 mm/s on average, of a range of 14."}, "notes": ["The parameters are for atoms at rest. Velocities are for the γ ray of 21.54 keV. The coupling is eQVzz, for the ground level's tabulated quadrupole moment Q of +903 mb (Stone, IAEA, INDC(NDS)-0833, 2021).", "The isomer shift is against EuF₃, from the density at the nucleus by a straight line that is fitted to the measured shifts of 26 sites. It spreads the shifts of Eu(II) about half as widely again as they are measured. For Eu(III) it has held only in oxides and a fluoride. Beside Cl and Br, r²SCAN left that ion partly divalent, and its shift 4 mm/s too low. We haven't compared this nucleus's calculated couplings with measured ones.", "Spin–orbit coupling is left out, which can move the gradients at and beside Eu. In our tests it moved some heavy elements' by next to nothing, and Bi's in Bi₂Se₃ by over half.", "The gradients are those of the magnetic state, whose order, uneven filling of the orbitals or slight distortion can give a site a gradient or an asymmetry that the structure's symmetry forbids.", "The line was fitted to shifts from −13.6 to +0.8 mm/s, so one outside that range may be further off.", "The remaining notes are on the crystal's structure and ground state.", "r²SCAN puts Eu's filled 4f levels too high, which narrows the gap of a compound of divalent Eu or closes it, and its volume can be 5% too small. It also binds trivalent Eu too weakly, by about 0.6 eV for each Eu atom beyond its usual error, in our test against measurement.", "Beside the open 4f shell of trivalent Ce, Eu or Yb, the gap in r²SCAN usually opens at the 4f levels, and was 4 to 8 times too narrow in our tests on five oxides.", "r²SCAN can choose the wrong magnetic order, or give one to a crystal that really has none."], "caution": "The crystal's structure or ground state is in some doubt; see the notes after the results.", "structure": {"cell": {"a": 5.287, "b": 12.452, "c": 6.737, "beta": 112.89}, "sites": [["Eu", "4e", 0.1373, 0.0541, 0.2982], ["Mo", "4e", 0.424, 0.1423, 0.8699], ["O", "4e", 0.2039, 0.0636, 0.9638], ["O", "4e", 0.2673, 0.6558, 0.411], ["O", "4e", 0.3047, 0.2275, 0.2896], ["O", "4e", 0.4969, 0.071, 0.6648], ["F", "4e", 0.0387, 0.5985, 0.9554]], "relaxed_in": "r²SCAN", "starting_structure": "a calculated one from the Materials Project"}, "values": {"sites": {"Eu": {"isomer_shift_mm_per_s": 1.7, "quadrupole_coupling_mm_per_s": null}}}, "ground_state": {"method": "r²SCAN", "program": "dft", "energy_above_hull_meV_per_atom": 0, "magnetic_order": "ferromagnetic", "kind_of_order_is_decided_in_this_method": false}, "notes_on_the_results": {"notes": ["At Eu the calculation gives a quadrupole coupling eQVzz of +9.00 mm/s, from Vzz = +7.16 at 70° to its shortest bond (to F) and η = 0.75, with Vzz in 10²¹ V/m².", "No quadrupole coupling is given as a value, since the f shell isn't half full, and this calculation can't be relied on for which of its orbitals are filled.", "No hyperfine field is given, since in our tests at Eu and Gd its contact part was 3 to 8 times the whole measured field.", "The remaining notes are on the crystal's structure and ground state.", "Its Eu has a moment of about 6 μB, which marks it as trivalent, or nearly so. The real trivalent ion has no moment in its ground state, since its orbital moment, which is left out here, cancels its spin. r²SCAN also puts its one empty majority-spin 4f level at or just above the Fermi level, which closes any real gap or makes it far too narrow.", "The magnetic order is undecided, since the lowest states are too close to rank with confidence.", "The gap depends on the order: in r²SCAN and on the same k-points, another state, with opposed spins and no net moment, has a gap that is 0.09 eV wider."]}, "run_times": {"this_property": ["r²SCAN single point with electric field gradients (28 atoms, 96 k-points, spin-polarised): 1.8 min on 16 vCPUs (AMD EPYC)."]}}